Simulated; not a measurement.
{"formula": "Sc4C2F3", "space_group": "P-3m1", "property": "optical response and colour of a metal", "method": {"name": "r²SCAN+rVV10", "program": "dft", "known_error": "In our tests on 21 metals, its reflectance near 633 nm missed the measured one by 4 percentage points in the median, but by 19 to 28 in copper, TiN and AuAl₂, and in an earlier test by 38 in VN."}, "notes": ["The spectrum is that of independent particles, without local fields or spin–orbit coupling. The free electrons' damping isn't calculated, but taken as 0.1 eV. The transitions between bands are smeared by 0.1 eV, and their lifetimes, which would smooth peaks and dips, are left out.", "A reflectance is a flat surface's at normal incidence, and the colour is that of its mirror reflection in daylight. They and ε are means over polarisations. The film is free-standing and has that mean ε, and the sunlight is AM1.5G. The sphere is far smaller than the wavelength, and a value for a range is a mean over photon energy.", "Local fields would change ε most for light polarised perpendicular to its layers.", "The lowest plasmon is taken as the first energy at which ε₁ rises through zero with an ε₂ under 2, or under 5 if that zero is sharp. The strongest peak of energy loss can lie far higher."], "caution": "Some of these results are doubtful; see the notes after them.", "values": {"unscreened_plasma_energy_of_free_electrons_eV": 2.94, "least_unscreened_plasma_energy_over_polarisations_eV": 0.38, "polarisation_of_plasmon_and_onset": "across c", "lowest_plasmon_eV": 1.28, "interband_onset_eV": null, "width_of_clear_window_above_plasmon_eV": 0.0, "reflectance_percent": {"450 nm": 24, "550 nm": 27, "633 nm": 21, "650 nm": 18}, "permittivity_at_633_nm": {"ε1": 7.0, "ε2": 1.2}, "interband_ε2": {"0.5 eV": 13, "0.75 eV": 0.01, "1 eV": 0.18, "1.25 eV": 0.87, "1.5 eV": 1.6, "2 eV": 1.6, "3 eV": 4.8, "5 eV": 5.6}, "colour_CIELAB": {"L*": 57, "a*": -4, "b*": 2, "C*": 5}, "sunlight_absorbed_by_an_opaque_piece_percent": 69, "daylight_through_a_10_nm_film_percent": 63, "width_of_hyperbolic_range_eV": 0.24, "absorption_of_a_small_sphere_in_water_um2_per_um3": {"400 to 700 nm": 9.3, "700 to 1350 nm": 13}, "mean_interband_ε2_from_800_to_2500_nm": 1.2}, "structure": {"cell": {"a": 3.278, "c": 12.459}, "sites": [["Sc", "2c", 0, 0, 0.3203], ["Sc", "2d", "1/3", "2/3", 0.1247], ["C", "2d", "1/3", "2/3", 0.7844], ["F", "1a", 0, 0, 0], ["F", "2d", "1/3", "2/3", 0.4105]], "relaxed_in": "r²SCAN+rVV10", "starting_structure": "a calculated one from the Alexandria database"}, "ground_state": {"method": "r²SCAN+rVV10", "program": "dft", "energy_above_hull_meV_per_atom": 49, "magnetic_order": "none"}, "notes_on_the_results": {"notes": ["The free electrons' plasma energy is 2.94 eV (3.6 across c and 0.4 along c). The plasmon is given for light polarised across c, where the crystal conducts best. With the transitions between bands, the lowest plasmon lies at 1.28 eV, where that polarisation's ε₁ rises through zero and ε₂, with the free electrons' part, is 1.7. By axis, the lowest plasmons are: 1.28 eV across c and 0.88 eV along c.", "Up to 8 eV, the mean ε₂ of the transitions between bands has 5 peaks, of which the lowest in energy and the most prominent are 29 at 0.4 eV, 4.8 at 2.3 eV, 6.3 at 3.5 eV and 7.2 at 6.1 eV. For light polarised across c, the ε₂ of the transitions between bands is already over 1 at 0.3 eV, the lowest energy that is looked at, so no onset is given. But it falls under 1 higher up. Counting only energies below 5 eV, it stays there longest from 0.54 eV, and that stretch ends at 1.13 eV. It is over 1 at the plasmon, so no clear window, in which it would stay under 1, opens there.", "At 633 nm, depending on the polarisation, it reflects 23% across c and 16% along c, a contrast of 7 points.", "Between 0.5 and 5 eV, a small sphere of it in water absorbs with its most prominent peak at 0.77 eV, where its cross-section for each volume is 89 μm² per μm³ and ε is −3.4 + 0.04i for the polarisation that absorbs most. The sphere's plasmon needs ε₁ near −3.5 and a small ε₂.", "From 0.88 eV to 1.12 eV the crystal is hyperbolic: ε₁ is negative for one polarisation and positive for another, and in both larger in size than ε₂. The loss matters least at 0.88 eV, where ε is −9.0 + 1.9i across c and 0.10 + 0.02i along c. Its lower end is set by the positive ε₁, and just beyond it ε is −9.4 + 1.9i across c. Its upper end is set by the negative ε₁, and just beyond it ε is −1.9 + 1.9i across c.", "Along the direction that has next to no free electrons, ε₁ is negative near 0.6 eV, just above a strong transition between bands. Local fields would move that resonance up, and its lifetime, which the smearing here gives no far tail, would weaken it. So a contrast, a colour or a hyperbolic range that rests on it is unreliable."]}, "run_times": {"this_property": ["r²SCAN+rVV10 single point with independent-particle optics (9 atoms, 676 k-points, 96 bands, k·p interpolation between the k-points): 50 s on 4 vCPUs (AMD EPYC)."]}}